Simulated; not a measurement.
{"series": "added F (5/2 for each (1×1) cell), on bare (100) faces of the class: group IV", "what_changes": "the material, and with it the slab's cell and thickness", "about": "These values are gathered from the members' own records, and the series may have further members that aren't given here. A pair of members is compared in the methods that have both. The methods disagree on it if two put it in opposite orders, each by more than any stated margin, and it's otherwise too close to tell if one is within that margin. Signs are counted likewise. A percentage is null where the mean size is within the margin. Agreement between methods doesn't show that they're right.", "quantities": [{"quantity": "the mean energy of 1/2 F₂(g) → F(surface), in eV", "methods_and_checks": ["r²SCAN+rVV10, on the lowest structures that a search on learned potentials and DFT's relaxations found. A mean or a change counts from the starting surface. RPBE, rev-vdW-DF2 and HSE06 are single points on the r²SCAN+rVV10 structures and lattice, and of those only rev-vdW-DF2 has dispersion. The cell keeps the untreated lattice, so a modified layer can be strained. Energies have no zero-point, thermal or spin–orbit terms, and none is a barrier. Against measurements, r²SCAN+rVV10 overbound atoms on metals by a mean 12% of their bonds (28% for halogens), where RPBE erred by 5%, and its shifts of levels were off by 38%. Both missed our marks. No binding energy was checked on a semiconductor."], "members": [{"member": "bare Ge(100), with buckled dimers (p(2×2)), at 15.6 per nm²", "note": "Back bonds broken in the cell: 8. Added atoms that lie beneath a neighbour: 2. Atoms other than H, N, O, S and halogens that lie over 1.2 Å from the starting places that they best match: 6 Ge (up to 1.9 Å). New bonds among the surface's own atoms: 2 Ge–Ge.", "r²SCAN+rVV10": -3.54, "RPBE": -3.03, "rev-vdW-DF2": -3.27, "HSE06": -3.36}, {"member": "bare Si(100), with buckled dimers (p(2×2)), at 16.9 per nm²", "note": "Back bonds broken in the cell: 8. Added atoms that lie beneath a neighbour: 2. Atoms other than H, N, O, S and halogens that lie over 1.2 Å from the starting places that they best match: 6 Si (up to 2.3 Å; 2 lifted by over 1.5 Å, and at most 1.5). New bonds among the surface's own atoms: 2 Si–Si.", "r²SCAN+rVV10": -4.52, "RPBE": -3.93, "rev-vdW-DF2": -4.24, "HSE06": -4.34}, {"member": "bare Si₀.₅Ge₀.₅(100), with buckled dimers (p(2×2)), at 16.3 per nm²", "note": "Back bonds broken in the cell: 15. Added atoms that lie beneath a neighbour: 0. Atoms other than H, N, O, S and halogens that lie over 1.2 Å from the starting places that they best match: 3 Ge (up to 5.5 Å) and 5 Si (up to 4.3 Å; 5 lifted by over 1.5 Å, and at most 4.0). With so many moved, another matching of the atoms could give far fewer broken and new bonds. New bonds among the surface's own atoms: 3 Ge–Si and 6 Ge–Ge.", "r²SCAN+rVV10": -4.4, "RPBE": -3.91, "rev-vdW-DF2": -4.13, "HSE06": -4.27}], "agreement": {"margin": 0.03, "all methods": {"on_each_member's_sign": {"agree": 3, "disagree": 0}, "on_each_pair's_order": {"agree": 2, "disagree": 0, "too_close_to_tell": 1}}, "RPBE against r²SCAN+rVV10": {"on_each_member's_sign": {"agree": 3, "disagree": 0}, "on_each_pair's_order": {"agree": 2, "disagree": 0, "too_close_to_tell": 1}, "mean_difference": 0.53, "mean_absolute_difference_as_percent_of_the_mean_size": 12.8, "mean_absolute_difference_in_changes_between_members_as_percent_of_their_mean_size": 10.2}, "rev-vdW-DF2 against r²SCAN+rVV10": {"on_each_member's_sign": {"agree": 3, "disagree": 0}, "on_each_pair's_order": {"agree": 3, "disagree": 0}, "mean_difference": 0.273, "mean_absolute_difference_as_percent_of_the_mean_size": 6.6, "mean_absolute_difference_in_changes_between_members_as_percent_of_their_mean_size": 1.0}, "HSE06 against r²SCAN+rVV10": {"on_each_member's_sign": {"agree": 3, "disagree": 0}, "on_each_pair's_order": {"agree": 3, "disagree": 0}, "mean_difference": 0.163, "mean_absolute_difference_as_percent_of_the_mean_size": 3.9, "mean_absolute_difference_in_changes_between_members_as_percent_of_their_mean_size": 5.1}}}, {"quantity": "the rise of the vacuum level over the slab's inside, in eV", "methods_and_checks": ["r²SCAN+rVV10, on the lowest structures that a search on learned potentials and DFT's relaxations found. A mean or a change counts from the starting surface. RPBE, rev-vdW-DF2 and HSE06 are single points on the r²SCAN+rVV10 structures and lattice, and of those only rev-vdW-DF2 has dispersion. The cell keeps the untreated lattice, so a modified layer can be strained. Energies have no zero-point, thermal or spin–orbit terms, and none is a barrier. Against measurements, r²SCAN+rVV10 overbound atoms on metals by a mean 12% of their bonds (28% for halogens), where RPBE erred by 5%, and its shifts of levels were off by 38%. Both missed our marks. No binding energy was checked on a semiconductor. A rebuilt layer's shift of levels depends on the structure that its search ended in, which all the methods share. In 76 such layers a second search moved it by a mean 22% (0.24 eV) in r²SCAN+rVV10, and by up to 2 eV, with a change of sign. It moved 78 plain overlayers' shifts by a mean 4%, and seven of those by 0.05 to 0.5 eV."], "members": [{"member": "bare Ge(100), with buckled dimers (p(2×2)), at 15.6 per nm²", "r²SCAN+rVV10": 2.6, "RPBE": 2.56, "rev-vdW-DF2": 2.68, "HSE06": 2.8}, {"member": "bare Si(100), with buckled dimers (p(2×2)), at 16.9 per nm²", "r²SCAN+rVV10": 1.23, "RPBE": 1.21, "rev-vdW-DF2": 1.29, "HSE06": 1.4}, {"member": "bare Si₀.₅Ge₀.₅(100), with buckled dimers (p(2×2)), at 16.3 per nm²", "r²SCAN+rVV10": 1.14, "RPBE": 1.18, "rev-vdW-DF2": 1.25, "HSE06": 1.32}], "agreement": {"margin": 0.03, "all methods": {"on_each_member's_sign": {"agree": 3, "disagree": 0}, "on_each_pair's_order": {"agree": 2, "disagree": 0, "too_close_to_tell": 1}}, "RPBE against r²SCAN+rVV10": {"on_each_member's_sign": {"agree": 3, "disagree": 0}, "on_each_pair's_order": {"agree": 2, "disagree": 0, "too_close_to_tell": 1}, "mean_difference": -0.00667, "mean_absolute_difference_as_percent_of_the_mean_size": 2.0, "mean_absolute_difference_in_changes_between_members_as_percent_of_their_mean_size": 5.5}, "rev-vdW-DF2 against r²SCAN+rVV10": {"on_each_member's_sign": {"agree": 3, "disagree": 0}, "on_each_pair's_order": {"agree": 3, "disagree": 0}, "mean_difference": 0.0833, "mean_absolute_difference_as_percent_of_the_mean_size": 5.0, "mean_absolute_difference_in_changes_between_members_as_percent_of_their_mean_size": 3.4}, "HSE06 against r²SCAN+rVV10": {"on_each_member's_sign": {"agree": 3, "disagree": 0}, "on_each_pair's_order": {"agree": 3, "disagree": 0}, "mean_difference": 0.183, "mean_absolute_difference_as_percent_of_the_mean_size": 11.1, "mean_absolute_difference_in_changes_between_members_as_percent_of_their_mean_size": 2.1}}}]}